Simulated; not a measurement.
{"step": "Rh(hfac)(CO)2* + O* → Rh(hfac)(CO)* + CO2*", "covered_by": "O*, 10 in the cell, or 5.6 a nm²", "abbreviations": {"hfac": "hexafluoroacetylacetonate, C5HO2F6"}, "face": "Rh(211)", "about": "Part of a network of reactions for the thermal atomic layer deposition of Rh on itself. The slab was cut from the crystal at rev-vdW-DF2's lattice (a = 3.811 Å), and is 8.4 Å thick, with its lowest 50% of atoms held. It has (111) terraces three atoms wide, between (100) steps. In rev-vdW-DF2's tests of this slab with Cl, CO and an adatom, a finer k-mesh than the energies' moved an energy of adsorption by up to 0.02 eV (1.3%), a wider cell (where the site was the same) by 0.006 eV (0.4%), and more held layers by 0.03 eV (1.7%), where the percentages are of those energies' mean size. The clean slab has no moment in rev-vdW-DF2, but r²SCAN+rVV10 has a magnetic state that is 2 meV an atom lower, which isn't used.", "method": "Plane-wave PAW DFT in our DFT code. rev-vdW-DF2 made the structures and vibrations, from starts that learned potentials proposed, and r²SCAN+rVV10, optB88-vdW and RPBE are single points on those structures. optB88-vdW is close kin to rev-vdW-DF2, so their agreement shows little. RPBE has no dispersion, so it binds large fragments too weakly, to the slab and to each other. A star marks what is adsorbed. Energies are electronic, with no zero-point energy unless they say so. PET-MAD ran with D3 dispersion. The slab is Rh120, with its lowest 60 atoms held, in a cell of 1.78 nm² by 27.5 Å, with a dipole correction. Its k-mesh is 2×2 shifted for structures and 2×2 shifted for energies, which are extrapolated from a Gaussian smearing of 0.2 eV. Each energy had a search for lower electronic states. rev-vdW-DF2's also tested for a magnet, and the other methods have spin only where it found one. In a bond or a structure the slab's atoms are marked (s) and the layer's (l), and z is from the slab's highest atom under the layer alone. Atoms count as bonded within 1.22 times the sum of their covalent radii plus 0.1 Å, and hollows of different stacking aren't told apart. Wavenumbers are with the slab held still, so by the reduced mass the stretch of a bond to one of its atoms is too low, by up to about half where that atom is much the lighter. The layer is held still too, so the stretch of a heavy atom's bond to one of its light atoms can be several times too low. The layer's copies are spectators, and whatever the equation names is added to them. Every structure has that same count, which stay whole on the slab but are arranged anew, and its energy is taken against the layer alone, as its own search arranged it, which needn't be the lowest way. What is added can squeeze the spectators into the rest of a small cell, which can cost more than on a wide face at this coverage. Only a metal atom that is added, bare or in a complex, may bond to spectators, and not if one of its ligands is their like. Any other bond to one counts as another species, and so as another step. Whether such a layer would form, or last at a process's temperature, isn't tested here. Each reactant and product is at its lowest found, in a cell of its own with the whole layer. But Rh(hfac)(CO)2* was sought by landing the free molecule, so a lower form may lie behind a barrier. A path may pass through such a form, and the values still count from the given one.", "the_layer_alone_in_rev-vdW-DF2": {"copies_by_their_bonds": {"O to 3 Rh": 10}}, "search": "The learned potential PET-MAD began 18 scans and 40 guesses with the bonds half made, tried tops in 128 further arrangements of the spectators, and refined the lowest. DFT tried 1 of its lowest paths, and a lower one may exist. Moves between sites, of the spectators too, are taken to be faster than the step.", "known_errors": ["Against 15 barriers of small molecules on Ru, Rh, Ir and NiAl, derived from measurements (three are those of functionals that match molecular beams, one of them RPBE), the mean absolute error was 0.41 eV (46% of the mean size) in rev-vdW-DF2, 0.50 (55%) in r²SCAN+rVV10, 0.35 (39%) in optB88-vdW and 0.16 (18%) in RPBE. On average rev-vdW-DF2 put the 7 from the gas 0.56 eV (77%) too low, the 5 splittings on the surface 0.29 eV (31%) too low and the 3 recombinations 0.28 eV (22%) too high. In rev-vdW-DF2, 29 differences between them of over 0.2 eV (0.87 on average) were 58% off, and 86% had the right sign. So rev-vdW-DF2 missed our pass mark (0.2 eV and 25%, with differences under 50% off and 85% right in sign). RPBE met it. Trends between faces are barely tested. No measured case had a halogen, a precursor or a large ligand, or was on Mo or a silicide.", "In all 26 whole reactions that were checked against tabulated enthalpies (of metal halides, carbonyls and RuO₄), all four methods put the way from the gaseous precursor to the film too far uphill, by a mean 1.6 to 1.9 eV a molecule (47% to 57% of the mean size). Their spread doesn't show this error, and how it's shared among the steps is unknown.", "That check is of clean faces. Among spectators only two values were checked, water's binding among O on Ru and CO's barrier to burning among O on Rh (with 0.44 of a layer, against the measured 0.5), and the mean absolute error was 0.18 eV (20% of the mean size) in rev-vdW-DF2, 0.33 (37%) in r²SCAN+rVV10, 0.18 (21%) in optB88-vdW and 0.27 (30%) in RPBE. These are too few for a pass.", "A lower arrangement may exist. A fragment that is no step's reactant has seldom had such a start.", "Of 161 random states and tops on covered faces, a search twice as long from another seed found one lower by over 0.1 eV for 29 (18%), by 1.12 eV at most, and only a higher one for 25. It found one for 1 of the 2 that had none.", "In 14 random cases with no spin in the narrower cells, VASP's r²SCAN+rVV10 gave the saddles' heights over their two ends within 0.008 eV of this program's on average (1.0% of their mean size), and 0.04 eV at worst."], "outcome": "The top is a saddle that was converged on DFT's forces, with a negative curvature along its mode. DFT relaxations from its two sides gave the structures before and after it. Those could stop at 0.05 eV/Å, so either may be a shelf and no true minimum.", "top_above_the_reactants_eV": {"covered": {"rev-vdW-DF2": 1.58, "r²SCAN+rVV10": 1.54, "optB88-vdW": 1.64, "RPBE": 2.32, "range": "0.78 eV, 44% of their mean size (0.10 eV without RPBE)"}, "clean": {"rev-vdW-DF2": 1.57, "r²SCAN+rVV10": 1.54, "optB88-vdW": 1.63, "RPBE": 1.91}}, "rise_of_the_top_from_the_clean_face_eV": {"rev-vdW-DF2": 2.64, "r²SCAN+rVV10": 2.74, "optB88-vdW": 2.63, "RPBE": 3.08, "range": "0.45 eV, 16% of their mean size (0.11 eV without RPBE)", "signs": "agree"}, "rates": {"about": "By transition-state theory, at kT/h over the highest in free energy of the top and the two sides, with no tunnelling, diffusion or count of equivalent paths. Where two fragments meet, a constant is per site, and is to be multiplied by both coverages. The adsorbate's atoms vibrate harmonically on a rigid slab, with imaginary modes and those under 50 cm⁻¹ raised to that, which understates the entropy of what is loosely bound. They leave out the layer's own vibrations and the entropy of its arrangements. The products apart have no energy here, so no rise to them is counted.", "°C": [200, 300, 400], "forward": {"rev-vdW-DF2_zero_point_change_to_the_top_eV": -0.07, "rev-vdW-DF2_prefactor_over_the_top_at_300_°C_per_s": "5.7e+12", "log10_rate_constant_per_s": {"rev-vdW-DF2": [-3.3, -0.5, 1.5], "r²SCAN+rVV10": [-3.0, -0.2, 1.8], "optB88-vdW": [-4.0, -1.0, 1.0], "RPBE": [-11.3, -7.0, -4.1], "range": [8.3, 6.8, 5.9], "range_without_RPBE": [1.0, 0.8, 0.8]}}}, "in_rev-vdW-DF2": {"apart": {"Rh(hfac)(CO)2*": "Rh to 5 Rh; C to 1 Rh; C to 2 Rh", "O*": "O to 3 Rh"}, "along_the_path": {"before": {"eV_against_the_top_on_the_structures_mesh": -0.53, "parting_Rh1–C2_Å": 2.0, "forming_C2–O20_Å": 2.52, "bonded": "Rh to 4 Rh; C to 1 Rh (×4); O to 3 Rh"}, "top": {"eV_against_the_top_on_the_structures_mesh": 0.0, "parting_Rh1–C2_Å": 2.0, "forming_C2–O20_Å": 1.66, "bonded": "Rh to 5 Rh; C to 1 Rh (×3); C to 2 Rh; O to 3 Rh"}, "after": {"eV_against_the_top_on_the_structures_mesh": -1.55, "parting_Rh1–C2_Å": 3.83, "forming_C2–O20_Å": 1.17, "bonded": "Rh to 5 Rh; C to 1 Rh (×3); O to 1 Rh"}}, "at_the_top": {"bonds_to_the_slab_Å": {"Rh1–Rh(s)": [2.75, 2.83, 2.85, 2.95, 3.05], "C2–Rh(s)": [2.42], "C4–Rh(s)": [1.93], "C7–Rh(s)": [2.11], "C8–Rh(s)": [2.33, 2.43], "O20–Rh(s)": [2.06, 2.09, 2.11]}, "own_bonds_Å": {"Rh1–C2": 2.0, "C2–O3": 1.18, "Rh1–C4": 2.06, "C4–O5": 1.18, "Rh1–O6": 2.02, "O6–C7": 1.32, "C7–C8": 1.49, "C8–C10": 1.44, "Rh1–O11": 2.16, "C10–O11": 1.26, "C10–C12": 1.54, "C12–F13": 1.35, "C12–F14": 1.35, "C12–F15": 1.34, "C7–C16": 1.54, "C16–F17": 1.35, "C16–F18": 1.34, "C16–F19": 1.36, "C2–O20": 1.66}, "bader_charge_e": -1.09, "bader_charges_e": {"Rh1": 0.64, "C2": 1.08, "O3": -1.07, "C4": 0.86, "O5": -1.05, "O6": -0.95, "C7": 0.62, "C8": -0.15, "C10": 0.84, "O11": -1.06, "C12": 1.78, "F13": -0.6, "F14": -0.63, "F15": -0.62, "C16": 1.78, "F17": -0.63, "F18": -0.62, "F19": -0.61, "O20": -0.8}, "work_function_eV": {"the_layer_alone": 5.63, "with_it": 6.09}, "wavenumbers_cm-1": "343i 39 47 50 55 60 64 74 79 96 106 117 131 140 177 196 209 213 216 232 254 282 292 323 333 349 355 369 391 393 427 446 465 478 494 511 556 570 601 618 643 671 718 762 830 919 999 1064 1075 1086 1128 1130 1166 1208 1238 1369 1475 1788 1830 3041", "to_the_nearest_spectators_Å": ["H9–O(l) 2.35", "C4–O(l) 2.91", "F15–O(l) 2.99"], "structure_Å": "Rh1 0.00 0.00 1.07; C2 0.20 -1.98 1.29; O3 0.22 -2.67 2.24; C4 2.03 0.28 1.22; O5 2.55 0.36 2.28; O6 -1.49 -0.14 2.43; C7 -2.50 0.62 2.06; C8 -2.36 2.09 1.84; H9 -3.20 2.67 2.23; C10 -1.05 2.67 1.94; O11 0.02 2.09 1.60; C12 -0.87 3.99 2.71; F13 -0.70 3.69 4.02; F14 -1.95 4.80 2.61; F15 0.21 4.67 2.29; C16 -3.80 0.16 2.76; F17 -4.89 0.80 2.30; F18 -3.99 -1.16 2.60; F19 -3.70 0.42 4.08; O20 0.98 -2.62 -0.04; Rh(s) -0.19 1.24 -1.59; Rh(s) 0.36 -1.39 -1.62; Rh(s) 2.18 0.39 -0.70; Rh(s) -2.40 0.72 -0.05; Rh(s) -1.79 -1.88 -0.09; Rh(s) -2.89 3.40 -0.13; Rh(s) 0.82 -4.10 -1.54; Rh(s) 2.84 -2.22 -0.83; O(l) -4.82 3.03 0.57; O(l) 3.98 -1.84 0.80; O(l) -0.28 6.64 0.10"}}, "notes": ["Rh(hfac)(CO)2* is bound differently on the clean face (Rh to 5 Rh; C to 1 Rh (×4); O to 1 Rh), so the two faces' values are of unlike states.", "Some of the clean face's values are from a cell of another width.", "The two faces' tops are bound in unlike ways, so their difference includes a change of path."], "doubts": ["Some of these results are doubtful; see the notes after them."], "notes_on_the_results": {"doubts": ["On the clean face, past the top the new bond has formed, but the products are still joined. DFT didn't follow the rest of the way, so the barrier may be too low."]}, "run_times": ["a search for a fragment's layers with the learned potential PET-MAD (160 atoms): 5,590 s on 16 vCPUs (Intel Xeon).", "anneals by molecular dynamics, and relaxations with a learned potential, and not DFT (130 atoms): 33 s on one shared H100.", "relaxations with a learned potential, and not DFT (130 atoms): 1 s on one shared H100.", "rev-vdW-DF2 relaxation of a slab in our DFT code, 4 runs (130 atoms): 107 to 210 s each on 16 vCPUs (AMD EPYC, Intel Xeon).", "rev-vdW-DF2 single point on a slab in our DFT code, with a search for lower electronic states, 4 runs (130 to 150 atoms): 101 to 2,366 s each on 16 vCPUs (AMD EPYC, Intel Xeon).", "a search for a fragment's poses with the learned potential PET-MAD (139 atoms): 3,197 s on 16 vCPUs (Intel Xeon).", "a search for a step's saddles with the learned potential PET-MAD, 2 runs (140 to 150 atoms): 4,022 to 10,296 s each on 16 vCPUs (Intel Xeon).", "a search for a fragment's poses among spectators with the learned potential PET-MAD (149 atoms): 2,666 s on 16 vCPUs (Intel Xeon).", "rev-vdW-DF2 search for a saddle and its ends in our DFT code, with the learned potential PET-MAD choosing the steps (150 atoms): 2,827 s on 16 vCPUs (AMD EPYC).", "r²SCAN+rVV10 single point on a slab in our DFT code, with a search for lower electronic states, 2 runs (130 to 150 atoms): 322 to 490 s each on 16 vCPUs (AMD EPYC).", "optB88-vdW single point on a slab in our DFT code, with a search for lower electronic states, 2 runs (130 to 150 atoms): 100 to 133 s each on 16 vCPUs (AMD EPYC).", "RPBE single point on a slab in our DFT code, with a search for lower electronic states, 2 runs (130 to 150 atoms): 75 to 211 s each on 16 vCPUs (AMD EPYC, Intel Xeon).", "rev-vdW-DF2 force constants of an adsorbate by finite differences in our DFT code, 4 runs (150 atoms): 1,665 to 1,932 s each on 16 vCPUs (AMD EPYC)."]}